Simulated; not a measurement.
{"formula": "SrCa7Mn7TiO22", "space_group": "Cm", "property": "relaxed structure and formation energy", "method": {"name": "r²SCAN+U (U = 1.7 eV on Mn and 1.4 eV on Ti)", "program": "dft", "known_error": "On oxides and halides with a U in our tests, it missed measured formation enthalpies by 0.03 eV per atom and volumes by 1% on average. Its competing phases and elements may have used any of our builds. Put on one zero, their energies agreed within 0.13 meV per atom in nine of ten, but about one magnetic run in fifty ended in another state."}, "notes": ["The hull is built from a list of measured and predicted phases of these elements, in the same method. Most of those were relaxed by a learned potential and then loosely by DFT, which in a few left the potential's cell as it was.", "The energies of the metals with a U, and of O₂, F₂ and Cl₂, each have a shift that is fitted to measured formation enthalpies.", "The states at the Fermi level are averaged over about 0.1 eV.", "A label such as Ca1 counts that element's sites, in the structure's order.", "The formation energy is relative to fcc Sr (ferromagnetic in r²SCAN, unlike the real metal; the moments lower that metal by about 8 meV per Sr atom), fcc Ca, Mn's fitted energy, Ti's fitted energy and O₂'s fitted energy.", "r²SCAN+U can choose the wrong magnetic order, or give one to a crystal that really has none."], "caution": "Some of these results are doubtful; see the notes after them.", "structure": {"cell": {"a": 10.622, "b": 10.658, "c": 7.659, "beta": 89.96}, "sites": [["Sr", "2a", -0.0081, 0, -0.0233], ["Ca", "2a", -0.003, 0, 0.4827], ["Ca", "2a", 0.4768, 0, 0.4808], ["Ca", "2a", 0.5008, 0, 0.9758], ["Ca", "4b", 0.2407, 0.2461, 0.9762], ["Ca", "4b", 0.2561, 0.2383, 0.4828], ["Mn", "2a", 0.2456, 0, 0.7259], ["Mn", "2a", 0.2456, 0, 0.2322], ["Mn", "2a", 0.7447, 0, 0.7214], ["Mn", "4b", 0.4994, 0.2497, 0.223], ["Mn", "4b", 0.5, 0.2486, 0.7322], ["Ti", "2a", 0.7386, 0, 0.2556], ["O", "2a", 0.2129, 0, 0.4782], ["O", "2a", 0.6937, 0, 0.4744], ["O", "4b", 0.1265, 0.1268, 0.7723], ["O", "4b", 0.1259, 0.376, 0.1696], ["O", "4b", 0.1265, 0.3761, 0.7884], ["O", "4b", 0.1275, 0.1266, 0.1767], ["O", "4b", 0.3756, 0.1231, 0.2559], ["O", "4b", 0.3756, 0.1229, 0.7059], ["O", "4b", 0.3735, 0.3762, 0.2581], ["O", "4b", 0.3731, 0.3758, 0.6892], ["O", "4b", 0.5351, 0.2456, 0.4766], ["O", "4b", 0.4574, 0.2524, 0.9778]], "relaxed_in": "r²SCAN+U (U = 1.7 eV on Mn and 1.4 eV on Ti)", "before_relaxation": {"source": "a calculated one from the Materials Project", "space_group": "Cm", "cell": {"a": 10.833, "b": 10.96, "c": 7.712, "beta": 90.11}, "sites": [["Sr", "2a", 0, 0, 0], ["Ca", "2a", 0.0018, 0, 0.4879], ["Ca", "2a", 0.497, 0, 0.5328], ["Ca", "2a", 0.4965, 0, 0.9794], ["Ca", "4b", 0.2436, 0.2472, 0.9851], ["Ca", "4b", 0.2516, 0.244, 0.4944], ["Mn", "2a", 0.2492, 0, 0.7193], ["Mn", "2a", 0.2554, 0, 0.2406], ["Mn", "2a", 0.7491, 0, 0.7253], ["Mn", "4b", 0.4969, 0.2455, 0.2211], ["Mn", "4b", 0.4981, 0.2493, 0.7309], ["Ti", "2a", 0.7382, 0, 0.2493], ["O", "2a", 0.2873, 0, 0.4765], ["O", "2a", 0.7051, 0, 0.4723], ["O", "4b", 0.1255, 0.1249, 0.6993], ["O", "4b", 0.1256, 0.3766, 0.1716], ["O", "4b", 0.1267, 0.376, 0.7744], ["O", "4b", 0.1277, 0.1246, 0.2423], ["O", "4b", 0.368, 0.123, 0.1682], ["O", "4b", 0.3691, 0.124, 0.7715], ["O", "4b", 0.3691, 0.3751, 0.2404], ["O", "4b", 0.3721, 0.3748, 0.6906], ["O", "4b", 0.4968, 0.214, 0.4743], ["O", "4b", 0.4978, 0.2816, 0.9744]]}}, "values": {"formation_energy_eV_per_atom": -2.638, "energy_above_hull_meV_per_atom": 89, "band_gap_eV": 0.0, "states_at_fermi_level_per_eV_per_atom": 0.05, "unenhanced_sommerfeld_coefficient_mJ_per_K2_per_mol_of_atoms": 0.13, "density_g_per_cm3": 4.41, "volume_Å3_per_atom": 11.41, "magnetic_order": "ferrimagnetic", "kind_of_order_is_decided_in_this_method": false, "net_moment_μB_per_formula_unit": 17.0, "dimensions_of_bonding": 3, "is_polar": true, "nearest_neighbours_Å": {"Ti–O": 1.74, "Mn–O": 1.88, "Ca–O": 2.29, "Sr–O": 2.5}, "neighbours": {"Sr": "10 O at 2.50 to 2.86 Å", "Ca1": "11 O at 2.29 to 3.04 Å [1 more O at 3.22 Å]", "Ca2": "8 O at 2.30 to 2.80 Å [4 more O at 3.13 to 3.15 Å]", "Ca3": "10 O (4 at 2.36 to 2.39 and 6 at 2.73 to 2.84 Å)", "Ca4": "10 O (5 at 2.30 to 2.36 and 5 at 2.84 to 3.01 Å)", "Ca5": "10 O at 2.36 to 2.96 Å [2 more O at 3.09 to 3.14 Å]", "Mn1, Mn2 and Mn3": "5 O at 1.88 to 1.97 Å [MnO₅ square pyramid]", "Mn4 and Mn5": "6 O at 1.89 to 1.99 Å [MnO₆ octahedron, angles 87 to 94°]", "Ti": "5 O (1 at 1.74, 2 at 1.90 and 2 at 1.95 Å) [TiO₅ square pyramid]", "O1": "2 Mn at 1.92 and 1.93 Å (159° apart) and 4 Ca (1 at 2.29, 2 at 2.58 and 1 at 2.80 Å)", "O2": "1 Ti at 1.74 Å, 1 Mn at 1.97 Å (Ti–O–Mn 148°) and 3 Ca (1 at 2.30 and 2 at 2.87 Å)", "O3 and O6": "2 Mn at 1.88 to 1.93 Å (156 to 160° apart), 3 Ca (1 at 2.33 to 2.35 and 2 at 2.87 to 3.04 Å) and 1 Sr at 2.50 to 2.51 Å", "O4": "1 Ti at 1.90 Å, 1 Mn at 1.94 Å (Ti–O–Mn 147°) and 2 Ca at 2.36 and 2.39 Å", "O5": "2 Mn at 1.89 and 1.94 Å (151° apart) and 2 Ca at 2.34 and 2.36 Å", "O7 and O8": "2 Mn at 1.89 to 1.91 Å (167 to 169° apart) and 4 Ca (2 at 2.42 to 2.48 and 2 at 2.79 to 2.89 Å)", "O9": "1 Mn at 1.92 Å, 1 Ti at 1.95 Å (Mn–O–Ti 171°), 3 Ca (1 at 2.53, 1 at 2.58 and 1 at 2.93 Å) and 1 Sr at 2.82 Å", "O10": "2 Mn at 1.92 and 1.94 Å (163° apart), 3 Ca (1 at 2.45, 1 at 2.49 and 1 at 2.95 Å) and 1 Sr at 2.86 Å", "O11": "2 Mn at 1.98 and 1.99 Å (158° apart) and 3 Ca (1 at 2.36, 1 at 2.69 and 1 at 2.74 Å)", "O12": "2 Mn at 1.93 Å (153° apart), 2 Ca at 2.30 and 2.73 Å and 1 Sr at 2.66 Å"}, "shortest_distances_of_other_pairs_Å": {"Ca–Mn": 3.09, "Ca–Ti": 3.25, "Sr–Mn": 3.27, "Sr–Ti": 3.43, "Ca–Ca": 3.46, "Mn–Ti": 3.57, "Mn–Mn": 3.71, "Sr–Ca": 3.72}, "lowest_mixture_of_other_formulas": [{"formula": "Ca2MnO4", "space_group": "I4_1/acd", "share_of_atoms": 0.399, "formation_energy_eV_per_atom": -2.784, "structure_is_from": "the Materials Project"}, {"formula": "CaMn2O4", "space_group": "Pbcm", "share_of_atoms": 0.368, "formation_energy_eV_per_atom": -2.469}, {"formula": "Sr3MnTi2O9", "space_group": "P-3m1", "share_of_atoms": 0.132, "formation_energy_eV_per_atom": -3.16, "structure_is_from": "Alexandria"}, {"formula": "Ca2Mn3O8", "space_group": "C2/m", "share_of_atoms": 0.057, "formation_energy_eV_per_atom": -2.432, "structure_is_from": "the Materials Project"}, {"formula": "CaTiO3", "space_group": "Pnma", "share_of_atoms": 0.044, "formation_energy_eV_per_atom": -3.455, "structure_is_from": "the Materials Project"}], "energy_above_that_mixture_meV_per_atom": 89}, "notes_on_the_results": {"notes": ["DFT reaches this structure both by itself and after a learned potential has taken the relaxation's first steps. No distortion of lower symmetry was looked for, except any that an order of spins or orbitals brings, so the crystal may be unstable against one.", "The crystal's relaxation moved far from the starting structure.", "Through its 10 O, Sr shares faces with 6 Ca and 4 Mn, edges with 3 Mn and 1 Ti, and corners with 10 Ca. Through its 8 to 11 O, each Ca shares faces with 0 to 2 Sr, 2 to 5 Ca and 2 to 6 Mn, edges with 0 to 4 Ca, 1 to 4 Mn and 0 to 1 Ti, and corners with 0 to 4 Sr, 4 to 11 Ca, 0 to 1 Mn and 0 to 1 Ti. Through its 5 to 6 O, each Mn shares faces with 0 to 1 Sr and 0 to 5 Ca, edges with 0 to 1 Sr and 2 to 6 Ca, and corners with 0 to 1 Ca, 4 to 6 Mn (Mn–O–Mn 151 to 169°) and 0 to 2 Ti. Through its 5 O, Ti shares edges with 1 Sr and 6 Ca, and corners with 1 Ca and 5 Mn.", "No other structure of this formula was found to lie lower.", "The magnetic order is undecided, since the lowest states are too close to rank with confidence.", "Against the structure on which the magnetic orders were first compared, the lowest one's relaxation shifts atoms by up to 0.05 Å.", "Occupations of the d shells' natural orbitals, out of 1 for each spin, with U = 1.7 eV on Mn and 1.4 eV on Ti: Mn1, majority 0.99 × 3, 0.92, 0.41 and minority 0.26, 0.22, 0.13, 0.11 × 2; Mn2, majority 0.99 × 3, 0.91, 0.47 and minority 0.25, 0.21, 0.11, 0.10 × 2; Mn3, majority 1.00, 0.99 × 2, 0.93, 0.51 and minority 0.26, 0.15, 0.11, 0.09 × 2; Mn4, majority 0.99 × 3, 0.63, 0.48 and minority 0.28, 0.26, 0.12 × 2, 0.11. Other sites are left out.", "The electrons with a U may settle in several states, and this is the lowest that a search found in this cell.", "The crystal comes out as a metal with its U, which suits insulators: a U favours moments, and an order of charges or orbitals that would open a gap can be missed."]}, "run_times": {"relaxation_and_ground_state": ["The learned potential PET-OMat, first guess at the structure, which DFT may not use (38 atoms): 17 s on 4 vCPUs (AMD EPYC).", "r²SCAN+U single point, 65 runs (spin-polarised): from 12 s (38 atoms, 18 k-points, light settings) to 3.8 min (76 atoms, 112 k-points) on 16 vCPUs, summing to 80 min.", "r²SCAN+U search for the lowest filling of the orbitals, 3 runs (38 atoms, 8 k-points, spin-polarised, light settings): 69 s to 3.8 min each on 4 vCPUs (Intel Xeon), summing to 8.3 min.", "r²SCAN+U relaxation, 11 runs (spin-polarised): from 83 s (38 atoms, 32 k-points, 10 steps) to 15 min (76 atoms, 50 k-points, 7 steps) on 16 vCPUs, summing to 48 min.", "r²SCAN+U single point with band energies, 2 runs (38 atoms, 200 k-points, spin-polarised): 3.1 min (bands at 161 k-points) and 5.0 min (bands at 40 k-points) on 16 vCPUs.", "Together these used 37 vCPU-hours."]}}